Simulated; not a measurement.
{"formula": "Li2NH", "space_group": "Pnma", "property": "spin–orbit splittings at the band edges", "method": {"name": "r²SCAN with spin–orbit coupling", "program": "dft", "known_error": "In our tests on 11 semiconductors with no atom heavier than tellurium, r²SCAN's split-off energies were typically 5% under the measured ones (in Carrier and Wei, arXiv:cond-mat/0403409), while its gaps are usually too narrow, and its spin splittings have had only one test against measurement (Sakano et al., arXiv:1205.3005)."}, "notes": ["The bands, and so the gap, were made self-consistent with spin–orbit coupling, with no atom moved.", "The crystal has an inversion, which with time reversal keeps every level twofold, so no band's spins are split.", "Coordinates of k are in the reciprocal axes of the conventional cell.", "The remaining notes are on the crystal's structure and ground state.", "The gap in r²SCAN is typically 20 to 30% too narrow, by our tests."], "caution": "The crystal's structure or ground state is in some doubt; see the notes after the results.", "values": {"r²SCAN_gap_without_the_coupling_eV": 3.0, "r²SCAN_gap_with_the_coupling_eV": 3.0, "valence_top_at": "near k = (0, 0, 0.08)", "conduction_bottom_at": "Γ", "valence_spin_splitting_meV": 0, "valence_spin_splitting_coefficient_α_eV_Å": 0, "conduction_spin_splitting_meV": 0, "conduction_spin_splitting_coefficient_α_eV_Å": 0}, "structure": {"cell": {"a": 5.914, "b": 3.477, "c": 6.209}, "sites": [["Li", "4c", 0.12, 0.25, 0.0752], ["Li", "4c", 0.1599, 0.25, 0.7134], ["N", "4c", 0.2899, 0.25, 0.3967], ["H", "4c", 0.1158, 0.25, 0.396]], "relaxed_in": "r²SCAN", "starting_structure": "a calculated one from the Alexandria database"}, "ground_state": {"method": "r²SCAN", "program": "dft", "energy_above_hull_meV_per_atom": 26, "magnetic_order": "none"}, "notes_on_the_results": {"notes": ["Without the coupling, neither edge is a threefold level that lies clear of the other bands, so no split-off energy is given.", "The remaining notes are on the crystal's structure and ground state.", "The crystal lies 26 meV per atom above another structure of this formula, one from the Materials Project in space group Pnma too but with its atoms arranged differently."]}, "run_times": {"this_property": ["r²SCAN+SOC single point with band energies (16 atoms, 72 k-points, with a search for the band edges over many further k-points): 8 s on 16 vCPUs (Intel Xeon)."]}}